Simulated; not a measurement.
{"formula": "Nb2GeC", "space_group": "P6_3/mmc", "property": "electric field gradients and quadrupole couplings", "method": {"name": "r²SCAN", "program": "dft", "known_error": "In our tests on 74 crystals, 83 quadrupole couplings of various elements lay typically 10% from the measured ones, and within 25% four times in five, though small ones can be far off."}, "notes": ["The gradients are for atoms at rest. Vzz is the tensor's principal value of largest size. A coupling is the size of eQVzz/h, for the isotope's tabulated quadrupole moment Q (Stone, IAEA, INDC(NDS)-0833, 2021)."], "caution": "Some of these results are doubtful; see the notes after them.", "values": {"sites": {"Nb": {"Vzz_1e21_V_per_m2": 0.02}, "Ge": {"Vzz_1e21_V_per_m2": -13.2, "asymmetry": 0.0, "isotope": "73Ge", "quadrupole_coupling_size_MHz": 62.7, "highest_NQR_line_MHz": 10.4}, "C": {"Vzz_1e21_V_per_m2": -0.03}}}, "structure": {"cell": {"a": 3.265, "c": 12.437}, "sites": [["Nb", "4f", "1/3", "2/3", 0.5934], ["Ge", "2c", "1/3", "2/3", 0.25], ["C", "2a", 0, 0, 0]], "relaxed_in": "r²SCAN", "starting_structure": "a calculated one from the Materials Project"}, "ground_state": {"method": "r²SCAN", "program": "dft", "energy_above_hull_meV_per_atom": 0, "magnetic_order": "none"}, "notes_on_the_results": {"notes": ["By Löwdin's projections, Nb's d orbitals hold 4.17 electrons, and dxy + dx²−y² − (dxz + dyz)/2 − dz² is −0.05, with z along the axis of Vzz. These counts move charge from anions to cations, so they compare only between sites with like neighbours, and to about 0.03 electron. A positive imbalance makes Vzz more positive, but uneven p orbitals, which aren't counted, often outweigh it.", "At Ge and C, a coarser mesh of k-points may change the gradient by up to a quarter, or by 0.04 × 10²¹ V/m² where it is small.", "At Nb the asymmetry comes out as 0.00, with Vzz along c, and 93Nb's coupling and highest NQR line as 0.174 and 0.029 MHz. Only Vzz is given as a value, and it shows only that the gradient is near zero, since in a metal so small a one may be mostly the k-mesh's noise.", "At C the asymmetry comes out as 0.00. Only Vzz is given as a value, and it shows only that the gradient is near zero, since in a metal so small a one may be mostly the k-mesh's noise."]}, "run_times": {"this_property": ["r²SCAN single point with electric field gradients (8 atoms, 4,375 k-points): 10 s on 16 vCPUs (AMD EPYC).", "r²SCAN single point with electric field gradients (8 atoms, 1,805 k-points): 17 s on 4 vCPUs (AMD EPYC).", "r²SCAN single point (8 atoms, 900 k-points): 12 s on 4 vCPUs (AMD EPYC).", "Together these used 4.6 vCPU-minutes."]}}